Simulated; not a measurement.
{"formula": "Rb2KScBr6", "space_group": "P2_1/c", "property": "Bader charges", "method": {"name": "r²SCAN+rVV10, with Bader's analysis of the density", "program": "our DFT code", "known_error": "In our tests on over 100 crystals, our DFT code's and VASP's mean charges of an element differed by 0.01 e in the median, and by about 0.3 e at most, in perchlorates, where our DFT code's match a calculation with all the electrons."}, "notes": ["A Bader charge is not an oxidation state: in a salt it's usually smaller, and in an alloy it also counts how the atoms share the space.", "Our own script averages the atoms' charges, and gives any maximum of the density on a bond between two like atoms of a non-metal or metalloid to those atoms.", "The remaining notes are on the crystal's structure and ground state.", "The gap of a halide in r²SCAN+rVV10 is typically 25 to 35% too narrow, by our tests."], "caution": "The crystal's structure or ground state is in some doubt; see the notes after the results.", "structure": {"cell": {"a": 7.596, "b": 8.206, "c": 13.537, "beta": 124.47}, "sites": [["Rb", "4e", 0.283, 0.0805, 0.753], ["K", "2a", 0, 0, 0], ["Sc", "2d", 0.5, 0, 0.5], ["Br", "4e", 0.1779, 0.0214, 0.2723], ["Br", "4e", 0.2539, 0.6692, 0.0444], ["Br", "4e", 0.3827, 0.2214, 0.0478]], "relaxed_in": "r²SCAN+rVV10", "starting_structure": "a calculated one from the Open Quantum Materials Database"}, "values": {"mean_charges_e": {"Rb": 0.86, "K": 0.83, "Sc": 1.94, "Br": -0.75}, "mean_basin_volumes_Å3": {"Rb": 29.3, "K": 20.7, "Sc": 10.3, "Br": 42.3}}, "ground_state": {"method": "r²SCAN+rVV10", "program": "our DFT code", "energy_above_hull_meV_per_atom": 12, "magnetic_order": "none"}, "notes_on_the_results": {"notes": ["The remaining notes are on the crystal's structure and ground state.", "Learned potentials relaxed some other structures of this formula and put them higher, and DFT didn't calculate them, so one may still be lower."]}, "run_times": {"this_property": ["Our DFT code, r²SCAN+rVV10 single point with Bader charges (20 atoms, 60 k-points): 16 s on 16 vCPUs (Intel Xeon)."]}}